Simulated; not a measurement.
{"material": "amorphous In₅₈Sn₄₂ oxide", "family": "amorphous oxide semiconductors", "design": {"base": "In", "second": "Sn", "second_percent": 42, "third": null, "third_percent": 0, "fourth": null, "fourth_percent": 0}, "nominal_atomic_percent": {"In": 21.4, "O": 63.1, "Sn": 15.5}, "method": "The learned potential PET-MAD-S 1.6 cooled 6 melts of about 102 atoms (starting temperature 3400 to 4100 K) at 78 to 230 K/ps, with its pressure corrected to DFT's, to 45% of their starting temperature, and then to 300 K in a few ps. r²SCAN+rVV10 then relaxed each glass's atoms and volume at 0 K. Springs kept the hot anions from pairing. So fast a quench leaves more disorder than a real glass has, and the composition may really crystallise or unmix. VASP then calculated the cells in r²SCAN+rVV10 at one k-point, without spin. A cell counts as relaxed if no force is over 0.15 eV/Å. A learned potential proposes how the ions follow a strain or a field, and directions in which it slides are pinned. That can leave one cell's modulus a fifth too high. The moduli are Voigt's averages, an upper bound. Neighbours are counted within 1.32 times the cation's usual distance to its three nearest anions, and their means are over the cations. The mean bond length averages each kind of bond's median. The formation energy is from the elements' crystals and molecules, whose runs had their own cutoff and k-meshes, with no correction. The electrons' responses are plain r²SCAN's. ε∞ is from our DFT code, by perturbation theory on a 3×3×3 mesh, with the cells as VASP had relaxed them. The ions' part of κ is VASP's, with Born charges from a finite field at one k-point. The spectrum is VASP's, of independent electrons on a 3×3×3 mesh, with the empty bands raised by HSE06's shift. Tauc's line is fitted where α is 30,000 to 200,000 per cm, and no gap is given where it ends well below the cells' lowest transitions. The index is at 633 nm, from our DFT code's ε∞, with that spectrum's dispersion.", "check_against_measurements": {"summary": "Against measurements on dense films and bulk glasses of oxides and oxynitrides, this method's mean error, and its root-mean-square error in a change, were: density 1% low and 5% (45 cases); Young's modulus 18% low and 21% (29 cases); index 1% high and 3% (34 cases); dielectric constant κ 3% low and 37% (76 cases); Tauc gap 13% low and 23% (31 cases, and 1 with no value). Over amorphous materials of all sorts, they were 1% high and 2% for 50 bond lengths, and 1% high and 13% for 53 coordination numbers. No formation energy or thermal conductivity was compared. Those cases had ε∞ from VASP's finite field at one k-point, so the index and κ with our DFT code's ε∞ haven't been compared with measurements.", "properties": {"density": {"bar": "met", "least_change_taken_as_resolved": "12%"}, "Young's modulus": {"bar": "missed, with an error in a change of 21% (23% among films), against a bar of 11% and 64% for predicting no change", "least_change_taken_as_resolved": "26%"}, "refractive index": {"bar": "missed, with an error in a change of 4.1% among films, against a bar of 3.5% and 19% for predicting no change", "least_change_taken_as_resolved": "7%"}, "dielectric constant κ": {"bar": "missed, with an error in a change of 37% (45% among films), against a bar of 15% and 90% for predicting no change", "least_change_taken_as_resolved": "57%"}, "mean bond length": {"bar": "missed, with an error in a change of 2.7% among films, against a bar of 2% and 22% for predicting no change", "least_change_taken_as_resolved": "4%"}, "mean coordination number": {"bar": "missed, with an error in a change of 13% (15% among films), against a bar of 10% and 69% for predicting no change", "least_change_taken_as_resolved": "17%"}}}, "density_g_per_cm3": {"mean": 6.77, "standard_error": 0.021, "cells": 6}, "youngs_modulus_gpa": {"mean": 116.385, "standard_error": 2.107, "cells": 6}, "refractive_index": {"mean": 2.175, "standard_error": 0.008, "cells": 4}, "static_dielectric_constant": {"mean": 15.701, "standard_error": 0.594, "cells": 4}, "mean_coordination": {"mean": 5.767, "standard_error": 0.027, "cells": 6}, "mean_bond_length_angstrom": {"mean": 2.12, "standard_error": 0.003, "cells": 6}, "formation_energy_ev_per_atom": {"mean": -1.769, "standard_error": 0.003, "cells": 6}, "reuss_lower_bound_on_youngs_modulus_gpa": 109.634, "neighbours": {"In": {"O": {"number": 5.75, "median_distance_angstrom": 2.159}}, "O": {"In": {"number": 1.956, "median_distance_angstrom": 2.159}, "Sn": {"number": 1.418, "median_distance_angstrom": 2.066}}, "Sn": {"O": {"number": 5.789, "median_distance_angstrom": 2.066}}}, "notes_on_the_results": {"remarks": ["1 of the 6 melts showed Bragg peaks at first, and ended amorphous only when cooled again, faster.", "HSE06's highest filled and lowest empty levels at Γ, which may be a defect's, lie 1.71, 2.26, 2.11, 2.15 eV apart in the cells. It puts the six levels on each side of the gap 1.09 eV further apart, on average, than r²SCAN does.", "No Tauc gap is given, since the fitted line ends below the cells' lowest transitions.", "The cells' own indices are 2.193, 2.180, 2.156, 2.170, and those cells' mean density is 6.776 g/cm³."]}, "run_times": ["r²SCAN response to a field in our DFT code, 4 runs (103 atoms): 29 to 44 s each on one H100."]}